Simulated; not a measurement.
{"formula": "NaBS2", "space_group": "R-3c", "property": "point defect", "of": {"defect": "Si on B's site"}, "method": {"name": "DD-RSH-CAM supercell at one k-point, with the atoms held where r²SCAN left them after a search in PBEsol, and corrected for its size", "program": "VASP 6.6.1, with our DFT code for the band gap and the permittivities, and pydefect 0.10.1 for the correction", "known_error": "Seventeen donors' levels were 0.19 eV from measured ones on average, but the six deeper than 0.1 eV were 0.4 off and the worst 1.7."}, "notes": ["Charges from +1 to −1 were calculated, in a supercell of 48 atoms whose images lie 10.0 Å apart. There, at one mean-value k-point, away from Γ, VASP relaxed eleven defect structures with PBEsol, and then, with r²SCAN, the best at each charge that the defect held. A relaxation stops, often at its first step in the second functional, once it is predicted to gain under 4 meV more in the first or 8 meV in the second, and that gain is counted. One that runs out of steps may have up to 50 meV left. The size correction (after Kumagai and Oba) uses a static permittivity of 7.4 to 9.5 by axis.", "Only the nearest neighbours are listed, so longer bonds may be left out.", "The remaining notes are on the crystal's structure and ground state.", "The gap in r²SCAN is typically 20 to 30% too narrow, by our tests."], "values": {"host_band_gap_eV": 4.64, "stable_charges": [1, 0, -1], "transition_levels": [{"charges": "+1/0", "above_valence_band_eV": 2.55, "below_conduction_band_eV": 2.09}, {"charges": "0/-1", "above_valence_band_eV": 2.8, "below_conduction_band_eV": 1.85}]}, "structure": {"cell": {"a": 15.09, "c": 7.475}, "sites": [["Na", "18e", 0.4624, 0, 0.25], ["B", "18e", 0.1182, 0, 0.25], ["S", "18e", 0.2354, 0, 0.25], ["S", "18e", 0.8764, 0, 0.25]], "relaxed_in": "r²SCAN", "starting_structure": "a measured one from the Crystallography Open Database"}, "ground_state": {"method": "r²SCAN", "program": "our DFT code", "energy_above_hull_meV_per_atom": 3, "magnetic_order": "none"}, "notes_on_the_results": {"notes": ["VASP then ran DD-RSH-CAM on three of the defect's structures and on the perfect cell, with the atoms held. Those are the states that were stable in r²SCAN or might become so, and the hybrid hasn't tested any other charge. The valence-band top is the perfect cell's highest level, moved by r²SCAN's step from its k-point to the true top, and the gap of 4.6 eV is DD-RSH-CAM's by our DFT code. DD-RSH-CAM's share of exact exchange falls from 100% at short range to 26% at long range, which is the inverse of the crystal's electronic permittivity, and is half way between at 0.4 Å.", "As the Fermi level rises through the gap, the defect's charge goes from +1 to 0, then −1. (+1/0) lies 2.55 eV above the valence-band top and 2.09 eV below the conduction-band bottom. (0/−1) lies 2.80 eV above the valence-band top and 1.85 eV below the conduction-band bottom.", "Counting from the valence-band top, the study from r²SCAN's energies, in HSE06's gap of 3.5 eV, has (+1/0) at 1.86 eV; (0/−1) at 2.20 eV. That puts (+1/0) 1.64 eV and (0/−1) 1.30 eV below HSE06's conduction-band bottom.", "At a charge of +1, it has 4 S at 2.01 to 2.37 Å, where B had 3 S at 1.77 to 1.83 Å, and lies 0.7 Å off the site, and one S atom has moved 0.7 Å towards the defect's site. At a charge of 0, with one unpaired electron and 50% of the atoms' spin on one Si, it has 3 S at 2.04 to 2.14 Å, where B had 3 S at 1.77 to 1.83 Å, and lies 0.5 Å off the site. At a charge of −1, it has 3 S at 2.16 to 2.26 Å, where B had 3 S at 1.77 to 1.83 Å, and lies 0.8 Å off the site."]}, "run_times": {"this_property": ["Our DFT code, r²SCAN DFPT permittivity and Born charges with their ground state (24 atoms, 32 k-points, further k-points of its own for the field's response): 36 s on 16 vCPUs (AMD EPYC).", "Our DFT code, RPA@r²SCAN dielectric matrix at one q-point with its ground state (24 atoms, 2 k-points, 2,050 empty bands, 150 eV screening cutoff): 2.4 min on 16 vCPUs (Intel Xeon).", "Our DFT code, DD-RSH-CAM single point (24 atoms, 3×3×3 k-mesh): 2.1 min on 16 vCPUs (Intel Xeon).", "Our DFT code, DD-RSH-CAM's screened stand-in single point with band energies (24 atoms, 3×3×3 k-mesh, bands at 2 k-points): 94 s on 16 vCPUs (Intel Xeon).", "Our DFT code, r²SCAN single point (24 atoms, 3×3×3 k-mesh): 10 s on 4 vCPUs (Intel Xeon).", "Our DFT code, HSE06 single point with band energies (24 atoms, 3×3×3 k-mesh, bands at 2 k-points): 94 s on 16 vCPUs (Intel Xeon).", "Our DFT code, r²SCAN single point with band energies (24 atoms, 54 k-points, bands at 4 k-points): 15 s on 4 vCPUs (Intel Xeon).", "Our DFT code, r²SCAN DFPT Γ-point phonons, permittivity and Born charges with their ground state (24 atoms, 32 k-points, further k-points of its own for the field's response): 1.8 min on 16 vCPUs (Intel Xeon).", "pydefect, finite-size charge corrections, 12 runs: 3 to 6 s each on 4 vCPUs (AMD EPYC), summing to 40 s.", "Its runs, timed or not, include those on the perfect crystal, and the semilocal search for the defect's structures."]}}